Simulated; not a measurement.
{"formula": "La3Pd8Au", "space_group": "R3m", "property": "Mössbauer parameters", "of": {"nucleus": "197Au"}, "method": {"name": "r²SCAN", "program": "dft", "known_error": "Those of linear gold(I) were 11 to 38% too small, and those of square-planar gold(III) up to 1.9 mm/s off, most of all where the measured one is near zero."}, "notes": ["Spin–orbit coupling is left out, which can move the gradients at and beside Au. In our tests it moved some heavy elements' by next to nothing, and Bi's in Bi₂Se₃ by over half.", "The line was fitted to shifts from −1.47 to +2.45 mm/s, so one outside that range may be further off."], "values": {"sites": {"Au": {"isomer_shift_mm_per_s": null, "quadrupole_splitting_mm_per_s": -0.57, "Vzz_1e21_V_per_m2": -5.38, "asymmetry": 0, "Vzz_axis": "along c (towards a neighbouring La)"}}}, "structure": {"cell": {"a": 5.453, "c": 27.008}, "sites": [["La", "3a", 0, 0, 0], ["La", "3a", 0, 0, 0.1316], ["La", "3a", 0, 0, 0.5244], ["Pd", "3a", 0, 0, 0.3222], ["Pd", "3a", 0, 0, 0.8224], ["Pd", "9b", 0.1667, 0.8333, 0.406], ["Pd", "9b", 0.1684, 0.8316, 0.9051], ["Au", "3a", 0, 0, 0.6431]], "relaxed_in": "r²SCAN", "starting_structure": "a calculated one from the Alexandria database"}, "ground_state": {"method": "r²SCAN", "program": "dft", "energy_above_hull_meV_per_atom": 28, "magnetic_order": "none"}, "notes_on_the_results": {"notes": ["The parameters are for atoms at rest. Velocities are for the γ ray of 77.3 keV. The splitting has the sign of eQVzz, for the ground level's tabulated quadrupole moment Q of +547 mb (Stone, IAEA, INDC(NDS)-0833, 2021).", "At Au the isomer shift comes out as +4.27 mm/s.", "By Löwdin's projections in the DFT code, Au's d orbitals hold 9.69 electrons, and dxy + dx²−y² − (dxz + dyz)/2 − dz² is 0.00, with z along the axis of Vzz. These counts move charge from anions to cations, so they compare only between sites with like neighbours, and to about 0.03 electron. A positive imbalance makes Vzz more positive, but uneven p orbitals, which aren't counted, often outweigh it.", "The isomer shift is against a source in Pt, from the density at the nucleus by a straight line that is fitted to the measured shifts of 12 sites. It misses those by nearly a fifth of their range, so the shift isn't given as a value."]}, "run_times": {"this_property": ["r²SCAN single point with electric field gradients (12 atoms, 864 k-points): 4.3 min on 4 vCPUs (Intel Xeon).", "r²SCAN single point with electric field gradients on a coarser k-mesh as a check (12 atoms, 500 k-points): 84 s on 4 vCPUs (Intel Xeon).", "r²SCAN single point (12 atoms, 500 k-points): 2.4 min on 4 vCPUs (Intel Xeon).", "Together these used 32 vCPU-minutes."]}}